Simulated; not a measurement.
{"formula": "MgRhAg", "space_group": "P3m1", "property": "optical response and colour of a metal", "method": {"name": "r²SCAN", "program": "dft", "known_error": "In our tests on 21 metals, its reflectance near 633 nm missed the measured one by 4 percentage points in the median, but by 19 to 28 in copper, TiN and AuAl₂, and in an earlier test by 38 in VN."}, "notes": ["The spectrum is that of independent particles, without local fields or spin–orbit coupling. The free electrons' damping isn't calculated, but taken as 0.1 eV. The transitions between bands are smeared by 0.1 eV, and their lifetimes, which would smooth peaks and dips, are left out.", "A reflectance is a flat surface's at normal incidence, and the colour is that of its mirror reflection in daylight. They and ε are means over polarisations. The film is free-standing and has that mean ε, and the sunlight is AM1.5G. The sphere is far smaller than the wavelength, and a value for a range is a mean over photon energy.", "r²SCAN puts the filled d bands of Ag too high, so any transitions from them begin too low, in a true metal by some tenths of an eV.", "The lowest plasmon is taken as the first energy at which ε₁ rises through zero with an ε₂ under 2, or under 5 if that zero is sharp."], "values": {"unscreened_plasma_energy_of_free_electrons_eV": 4.36, "least_unscreened_plasma_energy_over_polarisations_eV": 4.07, "polarisation_of_plasmon_and_onset": "none, as they are those of the mean ε", "lowest_plasmon_eV": null, "interband_onset_eV": null, "reflectance_percent": {"450 nm": 52, "550 nm": 56, "633 nm": 56, "650 nm": 56}, "permittivity_at_633_nm": {"ε1": -3.0, "ε2": 19}, "interband_ε2": {"0.5 eV": 43, "0.75 eV": 27, "1 eV": 28, "1.25 eV": 30, "1.5 eV": 24, "2 eV": 18, "3 eV": 11, "5 eV": 3.6}, "plasmonic_quality_−ε1/ε2_at_633_nm": 0.16, "colour_CIELAB": {"L*": 79, "a*": -1, "b*": 3, "C*": 4}, "sunlight_absorbed_by_an_opaque_piece_percent": 41, "daylight_through_a_10_nm_film_percent": 25, "width_of_hyperbolic_range_eV": 0.0, "absorption_of_a_small_sphere_in_water_um2_per_um3": {"400 to 700 nm": 18, "700 to 1350 nm": 5.5}, "mean_interband_ε2_from_800_to_2500_nm": 29}, "structure": {"cell": {"a": 4.445, "c": 5.506}, "sites": [["Mg", "1a", 0, 0, 0], ["Mg", "1b", "1/3", "2/3", 0.3335], ["Rh", "1a", 0, 0, 0.4857], ["Rh", "1c", "2/3", "1/3", 0.1554], ["Ag", "1b", "1/3", "2/3", 0.8335], ["Ag", "1c", "2/3", "1/3", 0.6538]], "relaxed_in": "r²SCAN", "starting_structure": "a calculated one from the Alexandria database"}, "ground_state": {"method": "r²SCAN", "program": "dft", "energy_above_hull_meV_per_atom": 111, "magnetic_order": "none"}, "notes_on_the_results": {"notes": ["The free electrons' plasma energy is 4.36 eV (4.5 across c and 4.1 along c). The mean ε₁ first rises through zero at 1.03 eV, but with an ε₂ of 31 that is too damped to count as a plasmon. The mean ε has no plasmon up to 24 eV.", "The mean ε₂ of the transitions between bands is already over 1 at 0.3 eV, the lowest energy that is looked at, so no onset is given.", "The absorption of a small sphere of it in water has no strong, clear peak between 0.5 and 5 eV, but rises to 128 μm² per μm³ by 5 eV. The sphere's plasmon needs ε₁ near −3.5 and a small ε₂.", "From 0.85 eV to 1.22 eV, ε₁ is negative for one polarisation and positive for another, and that is the widest of several such stretches. But to count as hyperbolic it has to be larger in size than ε₂ in both, and no such range is 0.05 eV wide. Within that stretch it comes nearest at 0.98 eV, where ε is −4.5 + 29i across c and 5.2 + 32i along c."]}, "run_times": {"this_property": ["r²SCAN single point with independent-particle optics (6 atoms, 800 k-points, 86 bands, k·p interpolation between the k-points): 2.0 min on 4 vCPUs (Intel Xeon)."]}}